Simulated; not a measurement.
{"formula": "La3Mo4O16F", "space_group": "P-1", "property": "point defect", "of": {"defect": "Nb on Mo's site", "site": ["Mo", "2i", 0.3089, 0.0918, 0.015]}, "method": {"name": "r²SCAN supercell at one k-point, searched from several starting structures in PBEsol, relaxed in VASP, given its energies by single points in our DFT code, corrected for its size, and set against HSE06's band edges", "program": "VASP 6.6.1 for the supercells' structures, with our DFT code for their energies, our DFT code for the band edges and the permittivity, and pydefect 0.10.1 for the correction", "known_error": "Twenty-four acceptors' levels were 0.26 eV from measured ones on average, and mostly too deep; formation energies were 0.5 eV off for Schottky and Frenkel pairs, nearly all in halides, and a like calculation of neutral oxygen vacancies was 0.8 eV off. All those tests but the oxygen vacancies' had VASP's energies for the supercells, and not our DFT code's. The cells weren't relaxed again in our DFT code, which would usually change the energies only slightly. A capture's relaxation and emission peak are more sensitive to that."}, "notes": ["Only the nearest neighbours are listed, so longer bonds may be left out. In such a compound of Mo, HSE06's gap may be too wide as well as too narrow, and the levels' depths err with it. The edges' error also passes into the formation energies of charged states, and of those with a shallow or localised carrier.", "The remaining notes are on the crystal's structure and ground state.", "In a wide-gap oxide of Ti, V, Nb, Ta, Mo or W, the gap in r²SCAN is typically 0 to 15% below the measured edge of absorption, by our tests."], "caution": "Some of these results are doubtful; see the notes after them.", "values": {"host_band_gap_eV": 5.09, "stable_charges": [0, -1], "further_charges_may_be_stable": true, "transition_levels": [{"charges": "0/-1", "above_valence_band_eV": 1.26, "below_conduction_band_eV": 3.83}], "formation_energy_with_fermi_level_at_valence_band_top_eV": {"0": 2.4, "-1": 3.66}, "formation_energy_with_fermi_level_in_mid_gap_eV": 1.12, "growth_for_these_energies": {"favours_the_defect": "most", "chemical_potentials_from_elements_at_0_K_eV": {"Nb": -7.39, "Mo": -5.27}, "in_equilibrium_with": ["the phases into which the crystal would decompose, in its place", "O₂ gas at 1000 K and 1 bar", "solid La₂Mo₃O₁₂ from the Materials Project", "solid LaNb₃O₉ from Alexandria", "solid LaNbO₄ from the Materials Project"]}, "unpaired_electrons": {"0": 1, "-1": 0}, "capture_of_a_carrier": {"charge_before": 0, "captures": "electron", "zero_phonon_line_eV": 3.83, "relaxation_energy_eV": null, "mean_phonon_energy_meV": null, "huang_rhys_factor": null, "classical_barrier_to_nonradiative_capture_eV": null, "emission_peak_if_radiative_eV": null, "emission_width_at_300_K_eV": null}}, "structure": {"cell": {"a": 7.255, "b": 7.461, "c": 14.74, "alpha": 102.36, "beta": 101.33, "gamma": 100.24}, "sites": [["La", "2i", 0.1085, 0.1643, 0.2389], ["La", "2i", 0.2162, 0.7206, 0.3774], ["La", "2i", 0.2797, 0.6555, 0.1052], ["Mo", "2i", 0.1603, 0.4255, 0.8309], ["Mo", "2i", 0.2286, 0.2598, 0.4883], ["Mo", "2i", 0.3089, 0.0918, 0.015], ["Mo", "2i", 0.4003, 0.9246, 0.6715], ["O", "2i", 0.0291, 0.7859, 0.2139], ["O", "2i", 0.0697, 0.2275, 0.5616], ["O", "2i", 0.0915, 0.5448, 0.9321], ["O", "2i", 0.1249, 0.543, 0.7412], ["O", "2i", 0.1429, 0.9613, 0.9081], ["O", "2i", 0.164, 0.4168, 0.4186], ["O", "2i", 0.191, 0.9176, 0.7151], ["O", "2i", 0.2086, 0.0572, 0.3921], ["O", "2i", 0.24, 0.3051, 0.0436], ["O", "2i", 0.2631, 0.9957, 0.1141], ["O", "2i", 0.3346, 0.8928, 0.5466], ["O", "2i", 0.3951, 0.388, 0.8611], ["O", "2i", 0.4349, 0.8498, 0.2765], ["O", "2i", 0.4505, 0.8272, 0.0001], ["O", "2i", 0.4635, 0.3375, 0.5595], ["O", "2i", 0.4752, 0.2444, 0.3], ["F", "2i", 0.2317, 0.4854, 0.2309]], "relaxed_in": "r²SCAN", "starting_structure": "a calculated one from the Materials Project"}, "ground_state": {"method": "r²SCAN", "program": "our DFT code", "energy_above_hull_meV_per_atom": 8, "magnetic_order": "none"}, "notes_on_the_results": {"notes": ["Charges from +1 to −1 were calculated, in a supercell of 96 atoms whose images lie 9.4 Å apart. There, at one mean-value k-point, away from Γ, VASP relaxed ten defect structures with PBEsol, and then, with r²SCAN, the best at each charge that the defect held. A relaxation stops, often at its first step in the second functional, once it is predicted to gain under 4 meV more in the first or 8 meV in the second, and that gain is counted. One that runs out of steps may have up to 50 meV left. The size correction (after Kumagai and Oba) uses a static permittivity of 11.8 to 14.1 by axis. Of three sites it is on the one that is lowest at a charge of −1, by 0.13 and 0.25 eV in PBEsol. Its other charges were started only there, and on another site its levels may differ. Of the four sites that Mo has, only three were calculated.", "Aligned by the mean electrostatic potential, HSE06's valence-band top lies 0.69 eV below r²SCAN's, and its conduction-band bottom 0.40 eV above r²SCAN's, whose gap is 4.00 eV with the supercell's settings. Unless it is said below, a deep level stays put while those edges move, so its depth changes by that edge's shift.", "The formation energies and levels are from single points in our DFT code with r²SCAN, at the same k-point, on the structures that VASP relaxed: the perfect cell's and the defect's at charges of +1, 0 and −1. The elements' energies are our DFT code's too, as the chemical potentials are. The structures, the spins, the orbitals that decide which states count and the relaxation that follows a capture are VASP's. So are r²SCAN's own gap and band edges above, and the energy by which the perfect crystal traps a carrier, which therefore compares only roughly with the energies here.", "It isn't clear whether one of its orbitals shifts with a band edge from r²SCAN to HSE06, which leaves its donor level (between 4.79 and 5.09 eV below the conduction-band bottom) unsettled.", "At a charge of −1, it has 4 O at 1.84 to 1.94 Å, where Mo had 4 O at 1.74 to 1.82 Å. At a charge of 0, with one unpaired electron and 52% of the atoms' spin on one O, it has 5 O at 1.81 to 2.20 Å, where Mo had 5 O at 1.74 to 2.37 Å.", "These energies put the crystal 8 meV per atom above its competing phases of other formulas, which is within the functional's error, so it is taken as level with them, which narrows the chemical potentials' range or fixes them.", "At a charge of 0 the defect can capture an electron from the conduction-band bottom, which frees 3.83 eV. The energy that the atoms then give to phonons is too sensitive to the small forces that were left on the initial structure, so it isn't given, and nor is what follows from it. Any error in HSE06's gap passes into these energies. Transitions within Nb's own d or f shells weren't calculated. The electron is taken from its band's edge, though by this method it first traps itself in this crystal, by 1.06 eV, which would lower the zero-phonon line by as much.", "At a charge of +1 at least one starting structure didn't settle, or rearranged the whole cell, and is left out. Where Nb has a partly filled d or f shell, its levels are less sure, since r²SCAN misplaces such a shell.", "These numbers aren't settled, and are only for information. With the Fermi level at the valence-band top, the formation energy came out at 3.48 eV at a charge of +1.", "F₂ and O₂ are taken as no richer than at 1000 K and 1 bar, and all else is at 0 K. With the Fermi level less than 1.43 eV below the conduction-band bottom its energy is below zero, so it would form until it had pushed the Fermi level back."]}, "run_times": {"this_property": ["Our DFT code, r²SCAN single point (48 atoms, 18 k-points): 17 s on 16 vCPUs (AMD EPYC).", "Our DFT code, HSE06 single point with band energies (48 atoms, 8 k-points, bands at 5 k-points): 8.1 min on 32 vCPUs (AMD EPYC).", "Our DFT code, r²SCAN single point with band energies (48 atoms, 32 k-points, bands at 4 k-points): 11 s on 16 vCPUs (AMD EPYC).", "Our DFT code, r²SCAN DFPT Γ-point phonons, permittivity and Born charges with their ground state (48 atoms, 18 k-points, further k-points of its own for the field's response): 5.0 min on 16 vCPUs (AMD EPYC).", "pydefect, finite-size charge corrections, 13 runs: 2 to 4 s each on 4 vCPUs (AMD EPYC), summing to 35 s.", "Our DFT code, r²SCAN single point, 4 runs (96 atoms, 1 k-point): from 32 s (charged cell) to 4.1 min (spin-polarised) on 4 vCPUs, summing to 7.6 min.", "Its runs, timed or not, include those on the perfect crystal, and any on an element, but not those behind its hull of competing phases."]}}